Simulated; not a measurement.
{"formula": "CsCuAm2S4", "space_group": "Cmcm", "property": "magnetic ground state among collinear orders", "method": {"name": "r²SCAN+rVV10", "program": "dft", "known_error": "On compounds of Ce, Yb and the actinides in our tests, it told rightly whether a magnet has a net moment or is an antiferromagnet in 29 of 41, and gave moments to 30 of 43 that have no magnetic order."}, "notes": ["The moments are spins alone, and a site's is that within a sphere whose radius is about 0.4 of its atom's shortest bond.", "A label such as S1 counts that element's sites, in the structure's order.", "The values with spin–orbit coupling rest on a further run, with no atom moved and the spins started along c. All the others leave it out.", "The polarisation is averaged over about 0.1 eV.", "Nearly all the compounds of Am from which the hull is built are copies of like elements' compounds, so a missing competing phase is likelier than usual.", "A partly filled 5f shell has several states in r²SCAN, and a calculation can end in one that is up to 0.1 eV per atom above the lowest, with another gap and another ranking of the magnetic orders. In our tests against measurement, r²SCAN bound trivalent americium too weakly, by about 0.8 eV for each Am atom, and tetravalent by 0.4. So it can make americium divalent where it really isn't.", "The moments on americium are the spins alone, without the orbital moment. In trivalent americium, the usual kind, the orbital moment cancels the spin, so americium may really have no moment.", "The fillings of the 5f orbitals in these states weren't compared, so some of the difference between them may not be a coupling of the spins.", "r²SCAN+rVV10 can give a metal moments that are too large, or that the real one lacks, and can choose the wrong order."], "caution": "Some of these results are doubtful; see the notes after them.", "structure": {"cell": {"a": 4.044, "b": 14.165, "c": 13.873}, "sites": [["Cs", "4c", 0, 0.1019, 0.25], ["Cu", "4c", 0, 0.8296, 0.25], ["Am", "8f", 0, 0.3661, 0.057], ["S", "4a", 0, 0, 0], ["S", "4c", 0, 0.4124, 0.25], ["S", "8f", 0, 0.2566, 0.6095]], "relaxed_in": "r²SCAN+rVV10", "starting_structure": "a guess, made by putting other elements into another crystal's structure, with its cell estimated from like compounds, by learned potentials and a fit to DFT's volumes"}, "values": {"magnetic_order": "ferromagnetic", "kind_of_order_is_decided_in_this_method": true, "net_moment_μB_per_formula_unit": 12.0, "magnetisation_T": 0.7, "site_moments_μB": {"Cu": -0.16, "Am": 5.94, "S1": -0.13, "S2": -0.12, "S3": -0.13}, "spin_polarisation_at_fermi_level_percent": 100, "whole_band_gap_of_the_insulating_spin_eV": 2.18, "with_spin_orbit": {"sizes_of_spin_moments_μB": {"Cu": 0.14, "Am": 5.71}, "net_spin_moment_μB_per_formula_unit": 11.7}, "without_it_on_the_same_k_points": {"sizes_of_spin_moments_μB": {"Cu": 0.16, "Am": 5.94}, "net_spin_moment_μB_per_formula_unit": 12.0}, "list_of_orders": [{"order": "parallel spins", "energy_meV_per_magnetic_atom": 0}, {"order": "spins opposed in none of the Am–Am pairs at 4.04 Å, all at 4.11 Å, none at 4.17 Å, none at 5.36 Å and all at 5.77 Å", "energy_meV_per_magnetic_atom": 43}, {"order": "spins opposed in none of the Am–Am pairs at 4.04 Å, none at 4.11 Å, none at 4.17 Å, all at 5.36 Å and none at 5.77 Å", "energy_meV_per_magnetic_atom": 49}, {"order": "spins opposed in none of the Am–Am pairs at 4.04 Å, none at 4.11 Å, all at 4.17 Å, none at 5.36 Å and none at 5.77 Å", "energy_meV_per_magnetic_atom": 75}, {"order": "spins opposed in none of the Am–Am pairs at 4.04 Å, all at 4.11 Å, none at 4.17 Å, all at 5.36 Å and all at 5.77 Å", "energy_meV_per_magnetic_atom": 96}]}, "ground_state": {"method": "r²SCAN+rVV10", "program": "dft", "energy_above_hull_meV_per_atom": 0}, "notes_on_the_results": {"notes": ["By their coarse meshes of k-points, the list's energies can be several meV off.", "The pairs that S bridges at over 140° are Am–S–Cu at 5.08 Å (178°), all opposed; and Am–S–Am at 5.36 Å (152°) and 5.77 Å (180°), all parallel.", "This is the lowest state found from 13 collinear starts. The list's distances and energies, per Am, are from rougher runs with fewer k-points, on the structure relaxed from parallel spins. With the two compared states relaxed and with the full k-points, the best other state lies 39 meV per Am higher. The list leaves out further states, from +100 up.", "It is a half-metal, with its gap in the minority spin. r²SCAN puts the filled 5f levels of americium too high and the empty ones too low, which can close a gap, and then makes its magnetic order and spin polarisation unreliable.", "Spin–orbit coupling takes the ground state's density of states at the Fermi level from 0.61 to 0.80 per eV per atom. So large a change may come from a sharp peak, and is then unreliable."]}}